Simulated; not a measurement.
{"formula": "MgVCu4Al2", "space_group": "P4/mmm", "property": "orbital make-up of the electronic states", "method": {"name": "r²SCAN, with Löwdin's projections of the states", "program": "our DFT code", "known_error": "In our tests on 61 crystals, our DFT code and VASP agreed within 0.05 eV on a centre and 1 point on a share nine times in ten, but another choice of orbitals often changes a share by 10 to 60% of itself, and typically moves a centre by 0.1 eV, or by 0.3 for an early metal's d and 0.7 for a metal's p."}, "notes": ["Our DFT code projects the states on free atoms' orbitals, made orthogonal by Löwdin's method, and our own script averages over energy, so counts and shares are approximate.", "A shell's centre is the mean energy of the middle 80% of its filled states, over all its element's atoms, and its marks are the means around their 10% and 90% points. Its count includes its share of the bonds, so a formally empty shell has one too.", "Energies are from the Fermi level, and states are counted down to −12 eV, or −17 for V 3d and Al 3p. A shell may have gaps between its marks, so its centre is a mean and needn't be a level. Weight in a distant band can pull a mark far out, and the centre too.", "Densities of states are of both spins, and are converged to about 5%, except beside narrow peaks and in dips. Those at the Fermi level are averaged over about 0.1 eV, so beside a steep edge they take in its tail.", "The rest of the states lies in shells that aren't named, such as most elements' outer s, or in no orbital, as between the atoms. Most metals' empty p shells aren't projected on, so their neighbours' counts and shares take in part of that weight.", "The remaining notes are on the crystal's structure and ground state.", "r²SCAN can give a metal moments that are too large, or that the real one lacks, and can choose the wrong order."], "structure": {"cell": {"a": 4.176, "c": 6.125}, "sites": [["Mg", "1a", 0, 0, 0], ["V", "1d", 0.5, 0.5, 0.5], ["Cu", "4i", 0, 0.5, 0.2561], ["Al", "1b", 0, 0, 0.5], ["Al", "1c", 0.5, 0.5, 0]], "relaxed_in": "r²SCAN", "starting_structure": "a calculated one from the Open Quantum Materials Database"}, "values": {"filled_shells": {"V 3d": {"electrons_per_atom": 4.0, "centre_eV": -1.96, "lower_mark_eV": -4.9, "upper_mark_eV": -0.4}, "Cu 3d": {"electrons_per_atom": 9.7, "centre_eV": -3.86, "lower_mark_eV": -4.8, "upper_mark_eV": -2.8}, "Al 3p": {"electrons_per_atom": 3.1, "centre_eV": -3.65, "lower_mark_eV": -6.8, "upper_mark_eV": -0.9}}, "states_at_the_fermi_level_per_eV_per_atom": 0.3, "mean_states_per_eV_per_atom_in_ranges_from_the_fermi_level": {"−1.5 to 0 eV": 0.42, "−0.3 to 0 eV": 0.29, "0 to 0.3 eV": 0.4, "0 to 1.5 eV": 0.49}, "shares_at_the_fermi_level_percent": {"V 3d": 47, "Al 3p": 20, "Cu 3d": 12, "the rest": 22}, "states_at_the_fermi_level_per_eV_per_atom_of_its_element": {"V 3d": 1.1, "Cu 3d": 0.068, "Al 3p": 0.23}}, "ground_state": {"method": "r²SCAN", "program": "our DFT code", "energy_above_hull_meV_per_atom": 85, "magnetic_order": "antiferromagnetic"}, "notes_on_the_results": {"notes": ["Within 1.5 eV of the Fermi level the density of states, per eV and atom and averaged over about 0.1 eV, is highest (0.62) at −1.20 eV. Within 1.5 eV of the Fermi level it is lowest (0.28) at −0.15 eV."]}, "run_times": {"this_property": ["Our DFT code, r²SCAN single point with density of states (16 atoms, 270 k-points, 1,408-point k-mesh for the density of states, spin-polarised): 61 s on 16 vCPUs (AMD EPYC)."]}}